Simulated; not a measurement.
{"formula": "Cs4(O2)6Cl", "space_group": "Im-3", "property": "band gap", "method": {"name": "HSE06, without phonons or spin–orbit coupling", "program": "dft", "known_error": "We have no test on such magnets, and in our tests on 44 magnetic insulators of 3d metals HSE06 missed the measured gap by 0.7 eV on average."}, "notes": ["The remaining notes are on the crystal's structure and ground state.", "r²SCAN can choose the wrong magnetic order, or give one to a crystal that really has none."], "caution": "The crystal's structure or ground state is in some doubt; see the notes after the results.", "values": {"band_gap_eV": 1.3, "gap_type": "direct", "valence_top_at": "H", "conduction_bottom_at": "H", "least_direct_gap_eV": 1.3, "sizes_of_the_largest_moments_within_atomic_spheres_μB": {"O": 0.16}}, "structure": {"cell": {"a": 9.151}, "sites": [["Cs", "8c", 0.25, 0.25, 0.25], ["Cl", "2a", 0, 0, 0], ["O", "24g", 0, 0.1113, 0.4311]], "relaxed_in": "r²SCAN", "starting_structure": "a calculated one from the Alexandria database"}, "ground_state": {"method": "r²SCAN", "program": "dft", "energy_above_hull_meV_per_atom": 56, "band_gap_eV": 0.6, "magnetic_order": "ferromagnetic", "kind_of_order_is_decided_in_this_method": false}, "notes_on_the_results": {"notes": ["Both edges belong to the minority spin.", "The remaining notes are on the crystal's structure and ground state.", "The magnetic order is undecided, since the lowest states are too close to rank with confidence."]}, "run_times": {"this_property": ["HSE06 single point with band energies (17 atoms, 3×3×3 k-mesh, bands at 3 k-points, spin-polarised): 34 s on 16 vCPUs (Intel Xeon)."]}}